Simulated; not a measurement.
{"formula": "CuInSeS", "space_group": "Cc", "property": "Pockels effect", "method": {"name": "r²SCAN perturbation theory for χ⁽²⁾, the Raman tensors, the Born charges and the vibrations at Γ, in a clamped cell at 0 K and at low optical frequency", "program": "The DFT code, with our own scripts for combining those by Veithen, Gonze and Ghosez's formula", "known_error": "The error of these figures isn't known, since our tests against measurement counted no such run."}, "notes": ["Copper's filled 3d levels lie too high in r²SCAN, which often makes the gap far too narrow, so the electrons' response may be several times too large.", "The remaining notes are on the crystal's structure and ground state.", "r²SCAN puts Cu's and Ag's filled d levels too high, so such a compound's gap is typically 0.6 to 1.1 eV too narrow, and can close."], "caution": "Some of these results are doubtful; see the notes after them.", "structure": {"cell": {"a": 8.006, "b": 8.007, "c": 6.958, "beta": 125.06}, "sites": [["Cu", "4a", 0, 0.1088, 0], ["In", "4a", 0.0193, 0.3709, 0.4992], ["Se", "4a", 0.3713, 0.1419, 0.2489], ["S", "4a", 0.401, 0.3873, 0.7497]], "relaxed_in": "r²SCAN", "starting_structure": "a calculated one from the Open Quantum Materials Database"}, "values": {"largest_r_pm_per_V": null, "largest_n3r_pm_per_V": null, "largest_n3r_over_the_permittivity_along_the_field_pm_per_V": null}, "ground_state": {"method": "r²SCAN", "program": "dft", "energy_above_hull_meV_per_atom": 2, "magnetic_order": "none"}, "notes_on_the_results": {"notes": ["This run failed a check, so its figures are only in these notes, as calculated, and aren't given as values. In r²SCAN the gap is only 0.25 eV, under our limit of 0.3 eV, below which a response of third order may be far off. In r²SCAN the least direct gap is only 0.25 eV, under our limit of 0.7 eV, below which a response of third order depends strongly on the gap, and may not be converged. In r²SCAN the least direct gap is only 0.25 eV, under our limit of 0.3 eV, below which the response to a field may not be converged.", "The electrons' response keeps r²SCAN's own gap, which is about 0.3 eV on its k-mesh, though a mesh can miss the band edges. The cell is clamped, as above its acoustic resonances, so the part that a piezoelectric strain adds is left out.", "r in pm/V, with its electrons' and its ions' parts in brackets, and x along a, y along b and z normal to both: r₂₁ = −7.81 (−7.66, −0.15), r₆₂ = −7.76 (−7.73, −0.04), r₃₃ = −7.19 (−7.20, +0.01), r₁₁ = −6.16 (−4.12, −2.04), r₃₁ = −4.06 (−2.56, −1.50), r₅₃ = −3.03 (−2.58, −0.44), and the other independent entries are smaller.", "The largest coefficient for any polarisation of the light and direction of the field is 11.1 pm/V, for light polarised at θ = 71° from z and φ = 45° from x, and a field at θ = 72° from z and φ = 46° from x. The clamped permittivity along that field is 13.4.", "Of that coefficient, taken as positive, the electrons give +10.3 pm/V and the ions +0.82. The ions' largest parts come from the vibrations at 281 cm⁻¹ (−1.68 pm/V, with its kinetic energy 86% on S and 11% on In), 191 cm⁻¹ (+1.41 pm/V, with 68% on Se and 28% on In) and 163 cm⁻¹ (+0.79 pm/V, with 62% on Se and 34% on Cu).", "The electrons' refractive index n at low frequency is 3.215 for light polarised at θ = 25° from z and φ = 0° from x; 3.257 at θ = 65° from z and φ = 180° from x; 3.259 along b (x lies along a, and z is normal to a and b). A field E changes the refractive index n by −n³rE/2.", "The product n³r reaches 381 pm/V, for about the same light and field as r.", "The ratio of n³r to the clamped permittivity along the field reaches 28.4 pm/V, for about the same light and field as r."]}, "run_times": {"this_property": ["r²SCAN DFPT Raman tensors and χ⁽²⁾ with their ground state (8 atoms, 4×4×4 k-mesh, 448-point k-mesh for the density and further k-points of its own for the field's response): 32 min on 16 vCPUs (AMD EPYC).", "r²SCAN DFPT Γ-point phonons, permittivity and Born charges with their ground state (8 atoms, 200 k-points, 847-point k-mesh for the density and further k-points of its own for the field's response): 2.6 min on 16 vCPUs (AMD EPYC).", "Together these used 9.1 vCPU-hours."]}}